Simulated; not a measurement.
{"formula": "Si", "space_group": "Cmcm", "property": "elastic stiffness", "method": {"name": "r²SCAN, from the stresses under strains of about 1% with the atoms relaxed, at 0 K", "program": "dft", "known_error": "In our tests of r²SCAN on semiconductors and insulators without moments, the bulk modulus was typically 6% from the measured one (167 crystals), and the shear modulus 4%, mostly too high (57)."}, "notes": ["The constants are the independent ones, in Voigt's notation, with x along a and y in the plane of a and b.", "The first three moduli are a polycrystal's, as Hill's means of Reuss's and Voigt's bounds, and they give the sound speeds and the Debye temperature. The hydrostatic bulk modulus is a single crystal's, in the limit of zero pressure. The minimum conductivity is Cahill's estimate of what vibrations alone would carry in the same solid fully disordered, at high temperature, and isn't the crystal's.", "An elastically stable crystal can still have unstable vibrations.", "The remaining notes are on the crystal's structure and ground state.", "A crystal with this formula and space group has been made, but this one began from another, predicted structure, and needn't have the same arrangement of atoms.", "The gap in r²SCAN is typically 20 to 30% too narrow, by our tests."], "caution": "The crystal's structure or ground state is in some doubt; see the notes after the results.", "values": {"bulk_modulus_GPa": 91.3, "shear_modulus_GPa": 59.7, "young_modulus_GPa": 147, "poisson_ratio": 0.23, "elastically_stable": true, "elastic_constants_GPa": {"C11": 185, "C12": 51.1, "C13": 34.0, "C22": 154, "C23": 62.6, "C33": 188, "C44": 65.3, "C55": 46.5, "C66": 65.5}, "density_g_per_cm3": 2.25, "hydrostatic_bulk_modulus_GPa": 91.2, "bulk_modulus_bounds_GPa": [91.2, 91.4], "shear_modulus_bounds_GPa": [58.6, 60.7], "universal_anisotropy_index": 0.18, "bulk_over_shear_modulus": 1.53, "young_moduli_along_x_y_z_GPa": [167, 124, 161], "linear_compressibilities_along_x_y_z_per_TPa": [3.71, 3.9, 3.36], "longitudinal_sound_speed_km_per_s": 8.71, "transverse_sound_speed_km_per_s": 5.15, "mean_sound_speed_km_per_s": 5.7, "debye_temperature_K": 618, "minimum_lattice_thermal_conductivity_W_per_m_K": 1.4}, "measured": ["Measured on Si (diamond type, Fd-3m): Debye temperature 625 K.", "Measured on Si (Fd-3m): Debye temperature 645 K (compiled low-temperature limit).", "Measured on Si (phase not stated): Debye temperature 647 K (elastic-limit (low-temperature) value, semiconducting phase).", "Measured on Si (phase not stated): Poisson's ratio 0.22 (single crystal, listed for {111} silicon).", "Measured on Si (Fd-3m): Poisson's ratio 0.279.", "Measured on Si (Fd-3m): Poisson's ratio 0.27 (single crystal, in (100) plane).", "Measured on Si (Fd-3m): Young's modulus 162 GPa.", "Measured on Si (Fd-3m): Young's modulus 179 GPa (single crystal, 298 K, whisker).", "Measured: bulk modulus 91 GPa (powder, synchrotron X-ray diffraction in a diamond anvil cell).", "Measured: density 2.163 g/cm³ (Si24).", "Measured on Si (cubic, Fd-3m): longitudinal speed of sound 9 km/s.", "Measured on Si (Fd-3m): longitudinal speed of sound 8600 m/s.", "Measured on Si (Fd-3m): longitudinal speed of sound 9050 m/s, or 9.05 km/s (average value).", "Measured on Si (diamond cubic, Fd-3m): shear modulus 63.7 GPa (300 K, square root of c44(c11-c12)/2 from single-crystal constants).", "Measured on Si (Fd-3m): shear modulus 68.9 GPa.", "Measured on Si (Fd-3m): shear modulus 64.1 GPa.", "Measured on Si (Fd-3m): transverse speed of sound 5.84 km/s (approximate, anisotropic).", "Measured on Si (Fd-3m): transverse speed of sound 5.35 km/s (298 K, isotropic average from elastic moduli).", "Measured on Si (diamond, Fd-3m): transverse speed of sound 5845 m/s (298 K)."], "structure": {"cell": {"a": 3.844, "b": 17.327, "c": 7.459}, "sites": [["Si", "4c", 0, 0.1985, 0.25], ["Si", "4c", 0, 0.7765, 0.25], ["Si", "8f", 0, 0.1312, 0.5205], ["Si", "8f", 0, 0.4428, 0.086]], "relaxed_in": "r²SCAN", "starting_structure": "a calculated one from the Open Quantum Materials Database"}, "ground_state": {"method": "r²SCAN", "program": "dft", "energy_above_hull_meV_per_atom": 48, "magnetic_order": "none"}, "notes_on_the_results": {"notes": ["The remaining notes are on the crystal's structure and ground state.", "Another structure of this formula, a measured one (COD 4104917) in space group Fd-3m, lies 48 meV per atom below the crystal."]}, "run_times": {"this_property": ["r²SCAN relaxation in a fixed cell for the elastic constants, 7 runs (12 atoms, 80 k-points): from 6 s to 17 s (both of those: 4 steps) on 16 vCPUs, summing to 63 s."]}}